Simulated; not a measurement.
{"formula": "Ag4MgF6", "space_group": "P4/mnc", "property": "relaxed structure and formation energy", "method": {"name": "r²SCAN", "program": "dft", "known_error": "On oxides and halides in our tests, it missed measured formation enthalpies by 0.07 eV per atom and volumes by 1% on average. Its competing phases and elements may have used any of our builds. Put on one zero, their energies agreed within 0.13 meV per atom in nine of ten, but about one magnetic run in fifty ended in another state."}, "notes": ["A learned potential took the relaxation's first steps, and DFT finished it. No distortion of lower symmetry was looked for, except any that an order of spins or orbitals brings, so the crystal may be unstable against one.", "The hull is built from a list of measured and predicted phases of these elements, in the same method. Most of those were relaxed by a learned potential and then loosely by DFT, which in a few left the potential's cell as it was.", "In our tests the cohesive energies of 22 transition metals missed by 0.4 eV per atom on average, and a compound carries its elements' errors in proportion.", "A label such as F1 counts that element's sites, in the structure's order.", "The formation energy is relative to fcc Ag, hcp Mg and F₂ molecules.", "Our list of phases has no other structure of this formula, so none was compared.", "r²SCAN puts Cu's and Ag's filled d levels too high, so such a compound's gap is typically 1 to 2 eV too narrow, and can close."], "structure": {"cell": {"a": 6.533, "c": 7.156}, "sites": [["Ag", "8g", 0.1512, 0.6512, 0.25], ["Mg", "2a", 0, 0, 0], ["F", "4e", 0, 0, 0.2719], ["F", "8h", 0.0978, 0.2887, 0]], "relaxed_in": "r²SCAN", "before_relaxation": {"source": "a calculated one from the Alexandria database", "space_group": "P4/mnc", "cell": {"a": 6.676, "c": 7.362}, "sites": [["Ag", "8g", 0.1529, 0.6529, 0.25], ["Mg", "2a", 0, 0, 0], ["F", "4e", 0, 0, 0.2694], ["F", "8h", 0.0902, 0.2881, 0]]}}, "values": {"formation_energy_eV_per_atom": -1.819, "energy_above_hull_meV_per_atom": 75, "cohesive_energy_eV_per_atom": 3.5, "band_gap_eV": 1.26, "gap_is_direct": true, "least_direct_gap_eV": 1.26, "density_g_per_cm3": 6.2, "volume_Å3_per_atom": 13.88, "magnetic_order": "none", "dimensions_of_bonding": 3, "is_polar": false, "nearest_neighbours_Å": {"Mg–F": 1.95, "Ag–F": 2.45}, "neighbours": {"Ag": "6 F (2 at 2.45, 2 at 2.49 and 2 at 2.59 Å) and 1 Ag at 2.79 Å [2 more F at 2.99 Å]", "Mg": "6 F (2 at 1.95 and 4 at 1.99 Å) [MgF₆ octahedron]", "F1": "1 Mg at 1.95 Å and 4 Ag at 2.49 Å", "F2": "1 Mg at 1.99 Å and 4 Ag (2 at 2.45 and 2 at 2.59 Å)"}, "shortest_distances_of_other_pairs_Å": {"Ag–Mg": 3.06}, "lowest_mixture_of_other_formulas": [{"formula": "AgF", "space_group": "P6_3/mmc", "share_of_atoms": 0.545, "formation_energy_eV_per_atom": -1.159, "structure_is_from": "our own calculations"}, {"formula": "AgMgF3", "space_group": "R-3c", "share_of_atoms": 0.455, "formation_energy_eV_per_atom": -2.775, "structure_is_from": "the Materials Project"}], "energy_above_that_mixture_meV_per_atom": 75}, "notes_on_the_results": {"notes": ["Through its 6 F, Ag shares faces with 2 Mg, edges with 6 Ag, and corners with 6 Ag (Ag–F–Ag 169 to 173°). Through its 6 F, Mg shares faces with 8 Ag.", "The AgF in the mixture lies 20 meV per atom below a measured form, which is in space group Fm-3m (COD 9008598).", "No lower state came from starting with parallel or opposed spins.", "The band gap is direct, at Γ."]}, "run_times": {"relaxation_and_ground_state": ["The learned potential PET-MAD, first guess at the structure, which DFT may not use (22 atoms): 13 s on 4 vCPUs (AMD EPYC).", "r²SCAN single point, 4 runs (22 atoms): from 10 s (3×3×3 k-mesh, light settings) to 25 s (128 k-points) on 4 vCPUs (AMD EPYC), summing to 69 s.", "r²SCAN relaxation (22 atoms, 36 k-points, 5 steps): 19 s on 4 vCPUs (AMD EPYC).", "r²SCAN single point with band energies (22 atoms, 36 k-points, bands at 42 k-points): 8 s on 16 vCPUs (AMD EPYC).", "r²SCAN single point with band energies (22 atoms, 36 k-points, bands at 3 k-points): 12 s on 4 vCPUs (AMD EPYC).", "Together these used 9.7 vCPU-minutes."]}}